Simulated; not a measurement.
{"formula": "MgPtAl5", "space_group": "P4/mmm", "property": "electric field gradients and quadrupole couplings", "method": {"name": "r²SCAN", "program": "dft", "known_error": "These runs use's own PAW data, which differ from the ground state's."}, "notes": ["The gradients are for atoms at rest. Vzz is the tensor's principal value of largest size. A coupling is the size of eQVzz/h, for the isotope's tabulated quadrupole moment Q (Stone, IAEA, INDC(NDS)-0833, 2021). A site's number counts its element's sites in the structure's order.", "Spin–orbit coupling is left out, which can move the gradients at and beside Pt. In our tests it moved some heavy elements' by next to nothing, and Bi's in Bi₂Se₃ by over half.", "We haven't compared a gradient at Pt with measurement, so the known error doesn't cover it."], "caution": "Some of these results are doubtful; see the notes after them.", "structure": {"cell": {"a": 4.218, "c": 6.787}, "sites": [["Mg", "1a", 0, 0, 0], ["Pt", "1b", 0, 0, 0.5], ["Al", "1c", 0.5, 0.5, 0], ["Al", "4i", 0, 0.5, 0.2902]], "relaxed_in": "r²SCAN", "starting_structure": "a calculated one from the Alexandria database"}, "values": {"sites": {"Mg": {"Vzz_1e21_V_per_m2": 0.79, "asymmetry": 0.0, "isotope": "25Mg", "quadrupole_coupling_size_MHz": 3.78, "highest_NQR_line_MHz": 1.13}, "Pt": {"Vzz_1e21_V_per_m2": 13.8, "asymmetry": 0.0, "Vzz_axis": "along c"}, "Al1": {"Vzz_1e21_V_per_m2": -0.49, "asymmetry": 0.0, "isotope": "27Al", "quadrupole_coupling_size_MHz": 1.75, "highest_NQR_line_MHz": 0.526}, "Al2": {"Vzz_1e21_V_per_m2": 3.07, "asymmetry": 0.64, "isotope": "27Al", "quadrupole_coupling_size_MHz": 10.9, "highest_NQR_line_MHz": 3.05}}}, "ground_state": {"method": "r²SCAN", "program": "dft", "energy_above_hull_meV_per_atom": 68, "magnetic_order": "none"}, "notes_on_the_results": {"notes": ["By Löwdin's projections in the DFT code, Pt's d orbitals hold 9.02 electrons, and dxy + dx²−y² − (dxz + dyz)/2 − dz² is −0.04, with z along the axis of Vzz. These counts move charge from anions to cations, so they compare only between sites with like neighbours, and to about 0.03 electron. A positive imbalance makes Vzz more positive, but uneven p orbitals, which aren't counted, often outweigh it.", "The gradient at Pt is what is left of large parts that cancel.", "At Mg, Al1 and Al2, a coarser mesh of k-points may change the gradient by up to a quarter, or by 0.04 × 10²¹ V/m² where it is small."]}, "run_times": {"this_property": ["r²SCAN single point with electric field gradients (7 atoms, 3,136 k-points): 44 s on 4 vCPUs (Intel Xeon).", "r²SCAN single point with electric field gradients on a coarser k-mesh as a check (7 atoms, 1,536 k-points): 53 s on 4 vCPUs (Intel Xeon).", "r²SCAN single point (7 atoms, 720 k-points): 9 s on 4 vCPUs (AMD EPYC).", "Together these used 7.1 vCPU-minutes."]}}